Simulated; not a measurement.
{"formula": "Ca2RuAuN", "space_group": "P4/mmm", "property": "plasma frequency and Fermi velocity", "method": {"name": "r²SCAN", "program": "The DFT code and BoltzTraP2 26.3.1", "known_error": "In our tests on 28 metals, its plasma frequencies missed the measured ones by 13% in the median and were mostly too high, most of all in the magnets Fe and FeSn, at 1.7 and 2.6 times the measured."}, "notes": ["BoltzTraP2 interpolated the bands from 495 irreducible k-points. The sums over the Fermi surface are at 300 K, without spin–orbit coupling. The plasma frequency is Drude's, unscreened. All electrons are taken to have one mean free path λ, which isn't calculated. Correlations that make electrons heavier are left out."], "structure": {"cell": {"a": 5.016, "c": 3.756}, "sites": [["Ca", "2e", 0, 0.5, 0.5], ["Ru", "1a", 0, 0, 0], ["Au", "1c", 0.5, 0.5, 0], ["N", "1b", 0, 0, 0.5]], "relaxed_in": "r²SCAN", "starting_structure": "a calculated one from the Alexandria database"}, "values": {"plasma_frequency_eV": 4.94, "rms_fermi_velocity_1e5_m_per_s": 6.92, "resistivity_times_mean_free_path_1e-16_ohm_m2": 14.5, "lowest_plasma_frequency_eV": 2.84, "highest_plasma_frequency_eV": 7.55, "resistivity_times_mean_free_path_along_best_axis_1e-16_ohm_m2": 6.44, "resistivity_times_mean_free_path_along_worst_axis_1e-16_ohm_m2": 38.6}, "ground_state": {"method": "r²SCAN", "program": "dft", "energy_above_hull_meV_per_atom": 56, "magnetic_order": "none"}, "notes_on_the_results": {"notes": ["The plasma frequency is 2.84 eV in the ab plane and 7.55 along c, with a root mean square of 4.94. On their own k-mesh, these sums have 0.37 states per eV and atom at the Fermi level.", "The resistivity times λ is 38.6 × 10⁻¹⁶ Ω m² in the ab plane and 6.44 along c, with a harmonic mean of 14.5."]}, "run_times": {"this_property": ["r²SCAN single point with band energies, 4 runs (5 atoms, 448 k-points): from 10 s (bands at 90 k-points) to 19 s (bands at 320 k-points) on 4 vCPUs (AMD EPYC), summing to 58 s.", "r²SCAN single point with band energies (5 atoms, 448 k-points, bands at 495 k-points): 6 s on 16 vCPUs (AMD EPYC).", "BoltzTraP2, band interpolation and Boltzmann transport, 3 runs (5 atoms, 5 bands): from 8 s (210 irreducible k-points) to 10 s (90 irreducible k-points) on 4 vCPUs (AMD EPYC), summing to 26 s.", "Together these used 7.2 vCPU-minutes."]}}